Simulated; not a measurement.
{"formula": "Am2(C2O4)3·6H2O", "space_group": "P-1", "property": "orbital make-up of the electronic states", "method": {"name": "r²SCAN+rVV10, with Löwdin's projections of the states", "program": "our DFT code", "known_error": "In our tests on 61 crystals, our DFT code and VASP agreed within 0.05 eV on a centre and 1 point on a share nine times in ten, but another choice of orbitals often changes a share by 10 to 60% of itself, and typically moves a centre by 0.1 eV, or by 0.3 for an early metal's d and 0.7 for a metal's p."}, "notes": ["Our DFT code projects the states on free atoms' orbitals, made orthogonal by Löwdin's method, and our own script averages over energy, so counts and shares are approximate.", "A shell's centre is the mean energy of the middle 80% of its filled states, over all its element's atoms, and its marks are the means around their 10% and 90% points. Its count includes its share of the bonds, so a formally empty shell has one too.", "What a shell has below the lowest energy that is counted, as in the 2s bands of N, O and F, is left out, so its count can be short.", "Energies are from the valence-band top, and states are counted down to −12 eV. A shell may have gaps between its marks, so its centre is a mean and needn't be a level. Weight in a distant band can pull a mark far out, and the centre too.", "In reality the 5f states of Am are much changed by spin–orbit coupling and by correlation, which are left out, so their figures are only a rough guide.", "The shares of the highest filled and the lowest empty state are means over any states that are degenerate with them. Those within 0.3 eV can differ, since a flatter band nearby can outweigh that state.", "The rest of the states lies in shells that aren't named, such as most elements' outer s, or in no orbital, as between the atoms. Most metals' empty p shells aren't projected on, so their neighbours' counts and shares take in part of that weight.", "The d shell of Am is wide enough to take in part of the neighbours' states, so its weight in the filled states can be too high.", "The remaining notes are on the crystal's structure and ground state.", "Nearly all the compounds of Am from which the hull is built are copies of like elements' compounds, so a missing competing phase is likelier than usual.", "A partly filled 5f shell has several states in r²SCAN, and a calculation can end in one that is up to 0.1 eV per atom above the lowest, with another gap and another ranking of the magnetic orders. In our tests against measurement, r²SCAN bound trivalent americium too weakly, by about 0.8 eV for each Am atom, and tetravalent by 0.4. So it can make americium divalent where it really isn't.", "The ground state's moments on americium are the spins alone, without the orbital moments that spin–orbit coupling brings. In trivalent americium, the usual kind, the orbital moment cancels the spin, so americium may really have no moment.", "r²SCAN puts the filled 5f levels of americium too high and the empty ones too low, so the real gap may be much wider than r²SCAN's, as it was by 1.5 to 2 eV in our tests of three dioxides.", "The ground state's two gaps alone don't show whether spin–orbit coupling has inverted the bands.", "With spin–orbit coupling a gap in r²SCAN+rVV10 is usually too narrow, unless the bands are inverted, so it needn't be nearer the real one than the gap without.", "r²SCAN+rVV10 can choose the wrong magnetic order, or give one to a crystal that really has none."], "caution": "The crystal's structure or ground state is in some doubt; see the notes after the results.", "structure": {"cell": {"a": 5.986, "b": 7.47, "c": 8.79, "alpha": 98.06, "beta": 99.72, "gamma": 96.14}, "sites": [["Am", "2i", 0.0053, 0.3141, 0.2933], ["H", "2i", 0.038, 0.3639, 0.8808], ["H", "2i", 0.2135, 0.6851, 0.2131], ["H", "2i", 0.3562, 0.7389, 0.0078], ["H", "2i", 0.3837, 0.9614, 0.2871], ["H", "2i", 0.4189, 0.0913, 0.7999], ["H", "2i", 0.4568, 0.64, 0.8685], ["C", "2i", 0.0847, 0.0641, 0.9689], ["C", "2i", 0.1216, 0.9827, 0.4883], ["C", "2i", 0.4464, 0.5265, 0.572], ["O", "2i", 0.0681, 0.6086, 0.207], ["O", "2i", 0.1349, 0.2249, 0.0403], ["O", "2i", 0.1572, -0.0016, 0.8503], ["O", "2i", 0.2026, 0.856, 0.5484], ["O", "2i", 0.2194, 0.085, 0.4103], ["O", "2i", 0.2312, 0.4932, 0.554], ["O", "2i", 0.3179, 0.6496, 0.9121], ["O", "2i", 0.4205, 0.8731, 0.2045], ["O", "2i", 0.4205, 0.4023, 0.3046]], "relaxed_in": "r²SCAN+rVV10", "starting_structure": "a guess, made by putting other elements into another crystal's structure, with its cell estimated from like compounds, by learned potentials and a fit to DFT's volumes"}, "values": {"filled_shells": {"Am 6d": {"electrons_per_atom": 1.1, "centre_eV": -5.8, "lower_mark_eV": -9.1, "upper_mark_eV": -2.6}, "Am 5f": {"electrons_per_atom": 6.1, "centre_eV": -0.57, "lower_mark_eV": -2.0, "upper_mark_eV": -0.1}, "H 1s": {"electrons_per_atom": 0.4, "centre_eV": -8.58, "lower_mark_eV": -9.5, "upper_mark_eV": -5.5}, "C 2p": {"electrons_per_atom": 1.5, "centre_eV": -7.03, "lower_mark_eV": -9.3, "upper_mark_eV": -3.9}, "O 2p": {"electrons_per_atom": 4.7, "centre_eV": -5.04, "lower_mark_eV": -8.9, "upper_mark_eV": -2.5}}, "shares_within_0.3_eV_of_the_valence_band_top_percent": {"Am 5f": 92, "O 2p": 6, "Am 6d": 1, "C 2p": 1, "the rest": 1}, "shares_within_0.3_eV_of_the_conduction_band_bottom_percent": {"Am 5f": 90, "O 2p": 6, "Am 6d": 1, "C 2p": 1, "the rest": 1}, "shares_of_the_highest_filled_state_percent": {"Am 5f": 86, "O 2p": 12, "Am 6d": 1, "the rest": 1}, "shares_of_the_lowest_empty_state_percent": {"Am 5f": 91, "O 2p": 4, "C 2p": 2, "Am 6d": 1, "the rest": 1}, "other_spins_edge_below_the_valence_band_top_eV": 1.62, "other_spins_edge_above_the_conduction_band_bottom_eV": 1.4, "top_and_bottom_have_opposite_spins": false}, "ground_state": {"method": "r²SCAN+rVV10", "program": "our DFT code", "energy_above_hull_meV_per_atom": 29, "magnetic_order": "ferromagnetic", "kind_of_order_is_decided_in_this_method": false}, "notes_on_the_results": {"notes": ["The remaining notes are on the crystal's structure and ground state.", "The magnetic order is undecided, since the lowest states are too close to rank with confidence.", "The gap depends on the order: in r²SCAN+rVV10 and on the same k-points, another state, with opposed spins and no net moment, has a gap that is 0.11 eV wider."]}, "run_times": {"this_property": ["Our DFT code, r²SCAN+rVV10 single point with density of states (38 atoms, 80 k-points, 560-point k-mesh for the density of states, spin-polarised): 4.9 min on 16 vCPUs (Intel Xeon)."]}}